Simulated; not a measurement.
{"formula": "InSbTe3", "space_group": "R3m", "property": "spin–orbit splittings at the band edges", "method": {"name": "r²SCAN with spin–orbit coupling", "program": "dft", "known_error": "In our tests on 11 semiconductors with no atom heavier than tellurium, r²SCAN's split-off energies were typically 5% under the measured ones (in Carrier and Wei, arXiv:cond-mat/0403409), while its gaps are usually too narrow, and its spin splittings have had only one test against measurement (Sakano et al., arXiv:1205.3005)."}, "notes": ["The bands, and so the gap, were made self-consistent with spin–orbit coupling, with no atom moved.", "The remaining notes are on the crystal's structure and ground state.", "Without spin–orbit coupling, a narrow gap in r²SCAN+rVV10 of a compound of Sb, Te, Hg or Tl can be too wide as well as too narrow.", "With spin–orbit coupling a gap in r²SCAN+rVV10 is usually too narrow, so it needn't be nearer the real one than the gap without."], "structure": {"cell": {"a": 4.277, "c": 30.42}, "sites": [["In", "3a", 0, 0, 0], ["Sb", "3a", 0, 0, 0.205], ["Te", "3a", 0, 0, 0.3826], ["Te", "3a", 0, 0, 0.604], ["Te", "3a", 0, 0, 0.8165]], "relaxed_in": "r²SCAN+rVV10", "starting_structure": "a calculated one, made by putting other elements into a structure from the Materials Project or the Crystallography Open Database and relaxing it with the learned potential PET-OMat"}, "values": {"r²SCAN_gap_without_the_coupling_eV": 0.13, "r²SCAN_gap_with_the_coupling_eV": 0.0}, "ground_state": {"method": "r²SCAN+rVV10", "program": "dft", "energy_above_hull_meV_per_atom": 12, "magnetic_order": "none"}, "notes_on_the_results": {"notes": ["With the coupling any gap is under 0.05 eV in this functional, so there are no band edges to tell of.", "HSE06 with the coupling keeps a gap, of 0.14 eV."]}, "run_times": {"this_property": ["r²SCAN single point, 2 runs (5 atoms): 6 s (338 k-points) and 10 s (64 k-points) on 4 vCPUs.", "r²SCAN single point with band energies, 4 runs (5 atoms, 169 k-points): from 5 s (bands at 15 k-points) to 13 s (bands at 89 k-points) on 4 vCPUs, summing to 31 s.", "r²SCAN+SOC single point with band energies (5 atoms, 100 k-points, with a search for the band edges): 51 s on 16 vCPUs (AMD EPYC).", "Together these used 17 vCPU-minutes."]}}